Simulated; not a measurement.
{"formula": "MnRhPtIn", "space_group": "I-4m2", "property": "altermagnetism and spin splitting", "method": {"name": "r²SCAN", "program": "dft", "known_error": "Its classing of a given order agreed with a second analysis for all 137 antiferromagnets in our tests, so it is as sure as the calculated order and structure."}, "notes": ["The values leave out spin–orbit coupling.", "The remaining notes are on the crystal's structure and ground state.", "r²SCAN can give a metal moments that are too large, or that the real one lacks, and can choose the wrong order."], "caution": "The crystal's structure or ground state is in some doubt; see the notes after the results.", "structure": {"cell": {"a": 4.217, "c": 7.055}, "sites": [["Mn", "2a", 0, 0, 0], ["Rh", "2c", 0, 0.5, 0.25], ["Pt", "2d", 0, 0.5, 0.75], ["In", "2b", 0, 0, 0.5]], "relaxed_in": "r²SCAN", "starting_structure": "a calculated one from the Alexandria database"}, "values": {"is_altermagnet": false, "largest_spin_moment_within_a_sphere_μB": 4.09}, "ground_state": {"method": "r²SCAN", "program": "dft", "energy_above_hull_meV_per_atom": 35, "magnetic_order": "antiferromagnetic"}, "notes_on_the_results": {"notes": ["In the calculated order, spins are parallel out to 4.22 Å, and opposed in all of the Mn–Mn pairs at 4.62 Å and in none at 5.96 Å. The real crystal's pattern can be another.", "It isn't an altermagnet, since a translation takes one spin's atoms to the other's, which makes the two spins' bands the same at every k-point. None of the orders that were searched is one.", "The remaining notes are on the crystal's structure and ground state.", "The crystal's relaxation began in space group F-43m with 4 atoms in the primitive cell, and didn't keep that symmetry.", "Against the structure on which the magnetic orders were first compared, the lowest one's relaxation strains the crystal by up to 11.0%."]}}